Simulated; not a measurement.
{"material": "amorphous B₆₉H₂₆N₅ at 1.470 g/cm³", "family": "covalent amorphous films", "design": {"base": "B", "second": "H", "second_percent": 26, "third": "N", "third_percent": 5, "fourth": null, "fourth_percent": 0, "packing": 66}, "nominal_atomic_percent": {"B": 69.0, "H": 26.0, "N": 5.0}, "method": "One cell of this glass, which learned potentials quenched from the melt and DFT then relaxed. One cell's values scatter about the glass's. Springs hindered gas molecules from forming while it was hot, and where there is Si they also hinder any O from bonding to C or H. The density is an input. So fast a quench leaves far more dangling bonds than a real film has, and the composition may really crystallise or unmix. VASP then calculated the cells in r²SCAN+rVV10 at one k-point, without spin. A cell counts as relaxed if no force is over 0.15 eV/Å. A learned potential proposes how the ions follow a strain or a field, and directions in which it slides are pinned. That can leave one cell's modulus a fifth too high. The moduli are Voigt's averages, an upper bound. Neighbours are counted within 0.4 Å of the sum of their covalent radii but not across four-membered rings, and their means are over the atoms other than hydrogen. The mean bond length averages each kind of bond's median, and leaves out bonds to hydrogen. The formation energy is from the elements' crystals and molecules, whose runs had their own cutoff and k-meshes, with no correction. The electrons' responses are plain r²SCAN's. The spectrum is of independent electrons on a finer mesh, with the empty bands raised by HSE06's shift. The index is at 633 nm, from ε∞ in a finite field, with that spectrum's dispersion. A defect's absorption can pull a cell's index below √ε∞.", "check_against_measurements": {"summary": "Against measurements on deposited films, at their measured densities, this method's mean error, and its root-mean-square error in a change, were: Young's modulus 15% high and 31% (9 cases, and 4 with no value); index 31% high and 76% (10 cases, and 7 with no value); dielectric constant κ 4% low and 23% (13 cases, and 1 with no value). Over amorphous materials of all sorts, they were 1% high and 2% for 50 bond lengths, and 1% high and 13% for 53 coordination numbers. The index did no better than predicting no change. No formation energy or thermal conductivity was compared.", "properties": {"Young's modulus": {"bar": "missed, with an error in a change of 31%, against a bar of 22% and 143% for predicting no change", "least_change_taken_as_resolved": "37%"}, "dielectric constant κ": {"bar": "missed, with an error in a change of 23%, against a bar of 15% and 40% for predicting no change", "least_change_taken_as_resolved": "27%"}, "mean bond length": {"bar": "missed, with an error in a change of 2.7% among films, against a bar of 2% and 22% for predicting no change", "least_change_taken_as_resolved": "4%"}, "mean coordination number": {"bar": "missed, with an error in a change of 13% (15% among films), against a bar of 10% and 69% for predicting no change", "least_change_taken_as_resolved": "17%"}}, "failed": {"refractive index": "an error in a change of 76%, against a bar of 3.5% and 18% for predicting no change"}}, "atoms_in_the_cell": {"B": 83, "H": 31, "N": 6}, "density_g_per_cm3": 1.47, "youngs_modulus_gpa": 91.666, "mean_coordination": 5.663, "mean_bond_length_angstrom": 1.781, "formation_energy_ev_per_atom": 0.014, "pressure_gpa": -2.132, "bulk_modulus_gpa": 48.98, "shear_modulus_gpa": 38.577, "failures": [], "structure_from_the_learned_potential": {"cubic_cell_side_angstrom": 10.458, "positions_angstrom": {"B": [[0.494, 9.957, 9.163], [3.264, 6.491, 8.424], [3.233, 9.862, 8.858], [4.546, 2.187, 5.579], [0.912, 0.726, 7.954], [5.05, 9.683, 1.073], [2.634, 8.297, 8.31], [1.802, 5.876, 9.107], [9.535, 5.127, 9.051], [1.899, 9.136, 2.598], [4.532, 5.44, 5.738], [6.318, 2.82, 5.746], [2.221, 5.568, 7.38], [1.499, 4.182, 1.51], [8.338, 5.484, 0.809], [1.503, 5.769, 2.298], [5.473, 7.307, 0.948], [3.003, 2.973, 5.838], [1.926, 9.084, 9.775], [4.504, 9.073, 6.01], [5.725, 4.379, 0.799], [7.387, 9.518, 9.217], [1.844, 8.367, 0.938], [5.56, 1.667, 6.872], [7.118, 4.833, 1.839], [7.212, 8.35, 7.67], [4.388, 5.477, 2.949], [5.485, 8.428, 7.192], [1.93, 4.51, 10.233], [5.978, 4.634, 5.378], [4.273, 3.911, 4.849], [7.372, 4.164, 0.187], [2.773, 3.73, 7.419], [6.747, 2.701, 7.518], [3.726, 2.057, 7.31], [0.322, 5.035, 0.925], [6.2, 5.006, 9.58], [5.791, 4.14, 8.216], [1.368, 4.276, 8.442], [6.879, 4.194, 6.756], [6.896, 7.952, 0.066], [4.078, 3.572, 8.542], [3.063, 6.538, 2.91], [7.198, 6.763, 1.602], [0.154, 6.816, 2.888], [5.75, 5.48, 6.956], [3.262, 8.086, 2.046], [4.936, 5.779, 0.119], [1.596, 10.38, 6.537], [0.827, 8.32, 8.536], [5.925, 0.1, 9.476], [6.084, 6.938, 7.754], [1.615, 8.581, 6.873], [0.823, 8.191, 3.711], [1.555, 5.704, 5.647], [6.242, 9.832, 7.898], [7.975, 5.458, 9.547], [7.315, 7.096, 9.065], [1.582, 6.537, 3.948], [6.603, 9.652, 0.308], [3.76, 4.05, 10.2], [1.968, 0.438, 9.358], [2.973, 4.706, 5.963], [9.913, 6.265, 0.076], [0.452, 6.875, 9.306], [3.151, 5.817, 10.253], [4.599, 7.622, 8.462], [5.629, 5.808, 1.804], [2.532, 6.729, 1.186], [4.007, 5.111, 7.457], [1.749, 7.4, 5.56], [3.069, 9.581, 7.061], [5.683, 6.95, 9.601], [4.688, 9.35, 8.379], [8.273, 6.926, 0.065], [3.773, 3.446, 2.182], [0.348, 8.413, 2.022], [0.246, 9.612, 7.424], [3.05, 8.454, 5.554], [0.757, 6.929, 1.199], [2.584, 8.017, 3.846], [5.277, 2.327, 8.431], [2.688, 0.737, 7.725]], "H": [[8.493, 9.911, 9.2], [5.358, 1.83, 0.026], [6.585, 5.072, 4.461], [8.082, 8.375, 6.874], [10.081, 10.11, 9.945], [9.854, 9.06, 1.729], [1.483, 0.275, 5.406], [4.481, 0.212, 1.415], [1.937, 2.8, 3.075], [1.997, 10.317, 2.724], [1.731, 3.452, 9.525], [7.292, 10.202, 1.125], [2.117, 1.242, 10.234], [8.005, 4.588, 6.782], [4.98, 9.843, 5.242], [6.125, 0.422, 6.942], [4.404, 1.336, 4.76], [0.495, 5.15, 5.673], [9.878, 3.638, 7.699], [2.146, 2.128, 1.565], [9.658, 9.536, 6.879], [0.257, 1.711, 7.825], [9.567, 6.326, 3.152], [7.604, 7.352, 2.549], [7.388, 4.27, 2.842], [0.202, 8.71, 4.588], [7.026, 2.35, 4.918], [7.734, 2.232, 7.98], [7.79, 3.079, 10.401], [4.405, 6.495, 5.199], [2.105, 2.448, 5.259]], "N": [[2.261, 2.982, 2.122], [5.555, 1.452, 9.564], [4.604, 8.4, 1.453], [10.339, 4.282, 8.329], [4.466, 3.497, 0.954], [4.195, 4.096, 3.386]]}}, "structure_relaxed_by_dft": {"cubic_cell_side_angstrom": 10.458, "positions_angstrom": {"B": [[0.456, 9.995, 9.099], [3.219, 6.543, 8.425], [3.209, 9.768, 8.742], [4.549, 2.25, 5.542], [0.931, 0.766, 7.908], [5.009, 9.761, 0.984], [2.491, 8.234, 8.248], [1.77, 5.902, 9.137], [9.524, 5.052, 9.063], [1.881, 9.137, 2.584], [4.515, 5.445, 5.755], [6.38, 2.772, 5.794], [2.193, 5.599, 7.359], [1.557, 4.175, 1.469], [8.397, 5.52, 0.854], [1.601, 5.735, 2.289], [5.541, 7.414, 0.943], [2.976, 3.014, 5.815], [1.85, 9.083, 9.725], [4.512, 8.996, 5.957], [5.757, 4.429, 0.853], [7.426, 9.434, 9.237], [1.813, 8.366, 0.912], [5.51, 1.712, 6.879], [7.154, 4.91, 1.881], [7.199, 8.314, 7.656], [4.446, 5.544, 2.939], [5.426, 8.421, 7.226], [1.991, 4.516, 10.221], [5.902, 4.517, 5.385], [4.145, 3.975, 4.829], [7.401, 4.188, 0.256], [2.765, 3.79, 7.414], [6.78, 2.654, 7.551], [3.713, 2.071, 7.276], [0.248, 5.02, 1.009], [6.223, 4.98, 9.633], [5.915, 4.07, 8.265], [1.365, 4.29, 8.463], [6.881, 4.166, 6.773], [6.981, 7.968, 0.051], [4.107, 3.652, 8.519], [3.129, 6.592, 2.918], [7.261, 6.822, 1.609], [0.217, 6.739, 2.901], [5.706, 5.407, 7.023], [3.282, 8.132, 1.993], [4.964, 5.834, 0.156], [1.553, 10.405, 6.484], [0.705, 8.341, 8.475], [5.867, 0.065, 9.554], [6.033, 6.904, 7.772], [1.51, 8.596, 6.825], [0.909, 8.081, 3.709], [1.457, 5.801, 5.679], [6.188, 9.782, 7.944], [7.993, 5.466, 9.555], [7.367, 7.096, 9.049], [1.674, 6.463, 3.953], [6.695, 9.66, 0.312], [3.789, 4.075, 10.18], [1.997, 0.399, 9.303], [2.914, 4.763, 5.941], [9.926, 6.185, 0.099], [0.4, 6.866, 9.246], [3.176, 5.851, 10.196], [4.618, 7.595, 8.546], [5.665, 5.892, 1.811], [2.564, 6.733, 1.194], [3.926, 5.177, 7.429], [1.424, 7.532, 5.406], [2.972, 9.523, 7.039], [5.758, 6.953, 9.621], [4.757, 9.282, 8.665], [8.342, 6.933, 0.054], [3.756, 3.467, 2.178], [0.334, 8.347, 2.065], [0.169, 9.675, 7.362], [2.881, 8.613, 5.578], [0.776, 6.869, 1.23], [2.652, 8.023, 3.839], [5.279, 2.357, 8.457], [2.697, 0.715, 7.675]], "H": [[8.555, 9.742, 9.219], [5.483, 1.876, 0.058], [6.507, 4.955, 4.467], [8.027, 8.37, 6.811], [10.058, 10.242, 9.878], [9.806, 8.968, 1.842], [1.422, 0.306, 5.356], [4.465, 0.315, 1.305], [1.915, 2.694, 3.005], [1.926, 10.319, 2.74], [1.839, 3.448, 9.52], [7.293, 10.103, 1.258], [2.163, 1.2, 10.179], [7.988, 4.616, 6.736], [4.939, 9.734, 5.118], [6.084, 0.401, 7.072], [4.433, 1.43, 4.68], [0.414, 5.204, 5.618], [9.906, 3.497, 7.758], [2.185, 2.091, 1.478], [9.569, 9.699, 6.831], [0.308, 1.767, 7.78], [9.641, 6.26, 3.228], [7.657, 7.437, 2.547], [7.446, 4.37, 2.892], [0.347, 8.383, 4.814], [7.096, 2.292, 4.972], [7.744, 2.105, 7.986], [7.832, 3.098, 0.053], [4.461, 6.509, 5.208], [2.074, 2.485, 5.238]], "N": [[2.271, 2.923, 2.072], [5.505, 1.444, 9.598], [4.621, 8.484, 1.421], [10.337, 4.187, 8.364], [4.479, 3.563, 0.964], [4.134, 4.159, 3.367]]}}, "run_times": ["melt and quenches on learned NEPs in LAMMPS, and an anneal on PET-MAD-S 1.6, 6 runs (120 to 122 atoms): 3,528 to 7,440 s each on 4 vCPUs (AMD EPYC, Intel Xeon).", "r²SCAN+rVV10 relaxation in VASP, 5 runs (120 to 122 atoms): 530 to 1,670 s each on 16 vCPUs (AMD EPYC, Intel Xeon).", "r²SCAN response to a field in VASP, 3 runs (120 to 122 atoms): 1,256 to 1,665 s each on 16 vCPUs (AMD EPYC).", "r²SCAN response to a field in VASP (again, by damped steps, as the Born charges had missed their sum rule), 2 runs (120 to 122 atoms): 3,134 to 3,238 s each on 16 vCPUs (AMD EPYC).", "r²SCAN+rVV10 force constants in VASP, with no result: 460 s on 16 vCPUs (AMD EPYC).", "r²SCAN+rVV10 elastic constants in VASP, 5 runs (120 to 122 atoms): 979 to 1,565 s each on 16 vCPUs (AMD EPYC, Intel Xeon).", "HSE06 levels in VASP, 3 runs (120 to 122 atoms): 55 to 88 s each on 16 vCPUs (AMD EPYC, Intel Xeon).", "r²SCAN optical spectrum in VASP, 3 runs (120 to 122 atoms): 373 to 495 s each on 16 vCPUs (AMD EPYC).", "r²SCAN+rVV10 force constants in VASP, 2 runs (120 to 122 atoms): 688 to 713 s each on 16 vCPUs (Intel Xeon)."]}